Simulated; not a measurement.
{"formula": "Mn2FeAlO6", "space_group": "P1", "property": "orbital make-up of the electronic states", "method": {"name": "r²SCAN+U (U = 1.7 eV on Mn and 2.5 eV on Fe), with Löwdin's projections of the states", "program": "our DFT code", "known_error": "In our tests on eleven compounds of Cr to Ni, VASP's U, which acts on other orbitals than our DFT code's, gave the d states 1 to 9 points more of the valence edge, in one made the lowest empty state another band's, and moved the d states' centre up by up to 0.4 eV and the anion's p down by up to 0.6 in the five where those were compared, while another choice of orbitals often changes a share by 10 to 60% of itself."}, "notes": ["Our DFT code projects the states on free atoms' orbitals, made orthogonal by Löwdin's method, and our own script averages over energy, so counts and shares are approximate.", "A shell's centre is the mean energy of the middle 80% of its filled states, over all its element's atoms, and its marks are the means around their 10% and 90% points. Its count includes its share of the bonds, so a formally empty shell has one too.", "What a shell has below the lowest energy that is counted, as in the 2s bands of N, O and F, is left out, so its count can be short.", "Energies are from the valence-band top, and states are counted down to −12 eV. A shell may have gaps between its marks, so its centre is a mean and needn't be a level. Weight in a distant band can pull a mark far out, and the centre too.", "The U lowers the filled states of the shell that it acts on and raises the empty ones, so these figures depend on its size.", "The shares of the highest filled and the lowest empty state are means over any states that are degenerate with them. Those within 0.3 eV can differ, since a flatter band nearby can outweigh that state.", "The rest of the states lies in shells that aren't named, such as most elements' outer s, or in no orbital, as between the atoms. Most metals' empty p shells aren't projected on, so their neighbours' counts and shares take in part of that weight.", "The remaining notes are on the crystal's structure and ground state.", "In our tests on oxides, the gap in r²SCAN with a U missed measured ones by 0.5 eV on average, and was about as often too wide as too narrow.", "r²SCAN+U can choose the wrong magnetic order, or give one to a crystal that really has none."], "caution": "The crystal's structure or ground state is in some doubt; see the notes after the results.", "structure": {"cell": {"a": 4.959, "b": 5.019, "c": 5.295, "alpha": 64.91, "beta": 62.47, "gamma": 60.37}, "sites": [["Mn", "1a", 0, 0, 0], ["Mn", "1a", 0.5028, 0.5009, 0.4863], ["Fe", "1a", 0.7117, 0.7158, 0.8729], ["Al", "1a", 0.1971, 0.2043, 0.3928], ["O", "1a", 0.1113, 0.4195, 0.6695], ["O", "1a", 0.2864, 0.9336, 0.1867], ["O", "1a", 0.401, 0.8108, 0.6867], ["O", "1a", 0.5812, 0.29, 0.2014], ["O", "1a", 0.8166, 0.0947, 0.6999], ["O", "1a", 0.9038, 0.5673, 0.2156]], "relaxed_in": "r²SCAN+U (U = 1.7 eV on Mn and 2.5 eV on Fe)", "starting_structure": "a calculated one from the Alexandria database"}, "values": {"filled_shells": {"Mn 3d": {"electrons_per_atom": 4.9, "centre_eV": -4.26, "lower_mark_eV": -6.7, "upper_mark_eV": -1.6}, "Fe 3d": {"electrons_per_atom": 5.7, "centre_eV": -6.79, "lower_mark_eV": -8.1, "upper_mark_eV": -2.8}, "Al 3p": {"electrons_per_atom": 0.6, "centre_eV": -5.51, "lower_mark_eV": -7.5, "upper_mark_eV": -3.1}, "O 2p": {"electrons_per_atom": 5.1, "centre_eV": -4.23, "lower_mark_eV": -7.0, "upper_mark_eV": -2.0}}, "shares_within_0.3_eV_of_the_valence_band_top_percent": {"O 2p": 50, "Mn 3d": 40, "Fe 3d": 6, "the rest": 4}, "shares_within_0.3_eV_of_the_conduction_band_bottom_percent": {"Mn 3d": 49, "O 2p": 30, "Fe 3d": 14, "Al 3p": 1, "the rest": 7}, "shares_of_the_highest_filled_state_percent": {"O 2p": 50, "Mn 3d": 39, "Fe 3d": 6, "the rest": 4}, "shares_of_the_lowest_empty_state_percent": {"Mn 3d": 54, "O 2p": 28, "Fe 3d": 9, "Al 3p": 1, "the rest": 8}, "other_spins_edge_below_the_valence_band_top_eV": 1.44, "other_spins_edge_above_the_conduction_band_bottom_eV": 2.32, "top_and_bottom_have_opposite_spins": false}, "ground_state": {"method": "r²SCAN+U", "program": "our DFT code", "energy_above_hull_meV_per_atom": 50, "magnetic_order": "ferrimagnetic"}, "notes_on_the_results": {"notes": ["The remaining notes are on the crystal's structure and ground state.", "The electrons with a U may settle in several states, and this is the lowest that a search found in this cell."]}, "run_times": {"this_property": ["Our DFT code, r²SCAN+U single point with density of states (10 atoms, 392 k-points, 2,340-point k-mesh for the density of states, spin-polarised): 2.3 min on 16 vCPUs (AMD EPYC)."]}}